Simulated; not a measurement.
{"formula": "Ba2Ca8Mg", "space_group": "P4/mmm", "property": "orbital make-up of the electronic states", "method": {"name": "r²SCAN, with Löwdin's projections of the states", "program": "our DFT code", "known_error": "In our tests on 61 crystals, our DFT code and VASP agreed within 0.05 eV on a centre and 1 point on a share nine times in ten, but another choice of orbitals often changes a share by 10 to 60% of itself, and typically moves a centre by 0.1 eV, or by 0.3 for an early metal's d and 0.7 for a metal's p."}, "notes": ["Our DFT code projects the states on free atoms' orbitals, made orthogonal by Löwdin's method, and our own script averages over energy, so counts and shares are approximate.", "A shell's centre is the mean energy of the middle 80% of its filled states, over all its element's atoms, and its marks are the means around their 10% and 90% points. Its count includes its share of the bonds, so a formally empty shell has one too.", "Energies are from the Fermi level, and states are counted down to −17 eV. A shell may have gaps between its marks, so its centre is a mean and needn't be a level. Weight in a distant band can pull a mark far out, and the centre too.", "Densities of states are of both spins, and are converged to about 5%, except beside narrow peaks and in dips. Those at the Fermi level are averaged over about 0.1 eV, so beside a steep edge they take in its tail.", "The rest of the states lies in shells that aren't named, such as most elements' outer s, or in no orbital, as between the atoms. Most metals' empty p shells aren't projected on, so their neighbours' counts and shares take in part of that weight.", "The empty d shells of Ba and Ca are projected on for the shares, and not for the counts.", "The d shells of Ba and Ca are wide enough to take in part of the neighbours' states, so their weight at the Fermi level can be too high.", "These states are calculated without spin–orbit coupling, which would split Ba 5p."], "caution": "The crystal's structure or ground state is in some doubt; see the notes after the results.", "values": {"filled_shells": {"Ba 5p": {"electrons_per_atom": 6.0, "centre_eV": -14.31, "lower_mark_eV": -14.4, "upper_mark_eV": -14.2}}, "states_at_the_fermi_level_per_eV_per_atom": 0.92, "mean_states_per_eV_per_atom_in_ranges_from_the_fermi_level": {"−1.5 to 0 eV": 0.81, "−0.3 to 0 eV": 1.05, "0 to 0.3 eV": 0.9, "0 to 1.5 eV": 1.4}, "shares_at_the_fermi_level_percent": {"Ca 3d": 48, "Ba 5d": 26, "the rest": 27}, "states_at_the_fermi_level_per_eV_per_atom_of_its_element": {"Ba 5d": 1.31, "Ca 3d": 0.61}}, "structure": {"cell": {"a": 5.88, "c": 14.858}, "sites": [["Ba", "2g", 0, 0, 0.3048], ["Ca", "2e", 0, 0.5, 0.5], ["Ca", "2h", 0.5, 0.5, 0.3143], ["Ca", "4i", 0, 0.5, 0.1267], ["Mg", "1a", 0, 0, 0]], "relaxed_in": "r²SCAN", "starting_structure": "a calculated one from the Alexandria database"}, "ground_state": {"method": "r²SCAN", "program": "our DFT code", "energy_above_hull_meV_per_atom": 83, "magnetic_order": "antiferromagnetic"}, "notes_on_the_results": {"notes": ["Within 1.5 eV of the Fermi level the density of states, per eV and atom and averaged over about 0.1 eV, is highest (2.13) at +1.30 eV. Within 1.5 eV of the Fermi level it is lowest (0.60) at the lower end of that range.", "The remaining notes are on the crystal's structure and ground state.", "DFT often gives a metal weak moments that the real one lacks, so this one's may not be real."]}, "run_times": {"this_property": ["Our DFT code, r²SCAN single point with density of states, 6 runs (22 atoms, 320-point k-mesh for the density of states, spin-polarised): from 2.0 min (75 k-points) to 26 min (196 k-points) on 16 vCPUs, summing to 47 min.", "Of these, the runs added for the analysis of the shells (methods run: r²SCAN) used 10 vCPU-hours.", "Of these, the runs added for the analysis of the Fermi level (methods run: r²SCAN) used 2.5 vCPU-hours.", "A calculation may also rest on runs that weren't added for it."]}}